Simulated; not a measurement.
{"formula": "MnCo5Pt6", "space_group": "P2/m", "property": "plasma frequency and Fermi velocity", "method": {"name": "r²SCAN", "program": "The DFT code and BoltzTraP2 26.3.1", "known_error": "In our tests on 28 metals, its plasma frequencies missed the measured ones by 13% in the median and were mostly too high, most of all in the magnets Fe and FeSn, at 1.7 and 2.6 times the measured."}, "notes": ["BoltzTraP2 interpolated the bands from 7026 irreducible k-points. The sums over the Fermi surface are at 300 K, without spin–orbit coupling. The plasma frequency is Drude's, unscreened. All electrons are taken to have one mean free path λ, which isn't calculated. Correlations that make electrons heavier are left out.", "These are the figures of the magnetic order that is given, and can change much with that order.", "The remaining notes are on the crystal's structure and ground state.", "r²SCAN puts the magnetic metals Cr, Fe and Co too low in energy beside many of their compounds, so one that has been made can seem unstable, most of all where that element is among its competing phases.", "r²SCAN can give a metal moments that are too large, or that the real one lacks, and can choose the wrong order."], "values": {"plasma_frequency_eV": 5.36, "rms_fermi_velocity_1e5_m_per_s": 4.99, "resistivity_times_mean_free_path_1e-16_ohm_m2": 11.2, "lowest_plasma_frequency_eV": 4.88, "highest_plasma_frequency_eV": 5.65, "resistivity_times_mean_free_path_along_best_axis_1e-16_ohm_m2": 9.62, "resistivity_times_mean_free_path_along_worst_axis_1e-16_ohm_m2": 14.0, "spin_polarisation_of_current_percent": 61}, "structure": {"cell": {"a": 4.606, "b": 5.417, "c": 6.58, "beta": 91.72}, "sites": [["Mn", "1a", 0, 0, 0], ["Co", "1b", 0, 0.5, 0], ["Co", "2m", 0.3308, 0, 0.6697], ["Co", "2n", 0.3234, 0.5, 0.6748], ["Pt", "2j", 0.5, 0.2526, 0], ["Pt", "4o", 0.1755, 0.2523, 0.3386]], "relaxed_in": "r²SCAN", "starting_structure": "a calculated one from the Alexandria database"}, "ground_state": {"method": "r²SCAN", "program": "dft", "energy_above_hull_meV_per_atom": 32, "magnetic_order": "ferromagnetic"}, "notes_on_the_results": {"notes": ["The plasma frequency is 5.65 eV at 22° from [10−1], 5.51 along b and 4.88 at 2° from [101], with a root mean square of 5.36.", "The resistivity times λ is 9.62 × 10⁻¹⁶ Ω m² along b, 10.8 at 18° from [10−1] and 14.0 at 2° from [101], with a harmonic mean of 11.2.", "The mean plasma frequency is 4.80 eV for the majority spin and 2.37 eV for the minority spin, which add in squares. In these sums the two spins have 0.15 and 0.45 states per eV and atom, with root-mean-square velocities of 8.94 and 2.55 × 10⁵ m/s. With one relaxation time, the current's spin polarisation is 61%, in favour of the majority spin."]}, "run_times": {"this_property": ["r²SCAN single point with band energies, 40 runs (12 atoms, 560 k-points, spin-polarised): from 39 s (bands at 172 k-points) to 3.4 min (bands at 318 k-points) on 16 vCPUs, summing to 53 min.", "BoltzTraP2, band interpolation and Boltzmann transport, 4 runs (12 atoms, 17 bands): from 27 s (126 irreducible k-points) to 59 s (2,538 irreducible k-points) on 4 vCPUs (Intel Xeon), summing to 2.4 min.", "BoltzTraP2, band interpolation and Boltzmann transport (12 atoms, 17 bands, 7,026 irreducible k-points): 3.3 min on 32 vCPUs (AMD EPYC).", "Together these used 16 vCPU-hours."]}}